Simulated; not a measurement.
{"formula": "ScNiRu2Ga4", "space_group": "R-3m", "property": "electric field gradients and quadrupole couplings", "method": {"name": "r²SCAN", "program": "our DFT code", "known_error": "In our tests on 74 crystals, 83 quadrupole couplings of various elements lay typically 10% from the measured ones, and within 25% four times in five, though small ones can be far off."}, "notes": ["The gradients are for atoms at rest. Vzz is the tensor's principal value of largest size. A coupling is the size of eQVzz/h, for the isotope's tabulated quadrupole moment Q (Stone, IAEA, INDC(NDS)-0833, 2021). A site's number counts its element's sites in the structure's order.", "The gradient at Ni is less sure than the known error says. In our repeats of gradients over 0.3 × 10²¹ V/m² that passed our other checks, our DFT code's and VASP's sizes differed by over a quarter at 17 of 48 sites of Ni and 12 of 44 of Ir, against 4% of all others."], "caution": "Some of these results are doubtful; see the notes after them.", "structure": {"cell": {"a": 4.191, "c": 23.009}, "sites": [["Sc", "3a", 0, 0, 0], ["Ni", "3b", 0, 0, 0.5], ["Ru", "6c", 0, 0, 0.2418], ["Ga", "6c", 0, 0, 0.1308], ["Ga", "6c", 0, 0, 0.3923]], "relaxed_in": "r²SCAN", "starting_structure": "a calculated one from the Alexandria database"}, "values": {"sites": {"Sc": {"Vzz_1e21_V_per_m2": -0.73, "asymmetry": 0.0, "isotope": "45Sc", "quadrupole_coupling_size_MHz": 3.88, "highest_NQR_line_MHz": 0.831}, "Ni": {"Vzz_1e21_V_per_m2": 1.53, "asymmetry": 0.0, "isotope": "61Ni", "quadrupole_coupling_size_MHz": 5.98, "highest_NQR_line_MHz": 2.99}, "Ru": {"Vzz_1e21_V_per_m2": 0.78, "asymmetry": 0.0, "isotope": "101Ru", "quadrupole_coupling_size_MHz": 8.64, "highest_NQR_line_MHz": 2.59}, "Ga1": {"Vzz_1e21_V_per_m2": 0.57, "asymmetry": 0.0, "Vzz_axis": "along c (towards a neighbouring Ru)", "isotope": "69Ga", "quadrupole_coupling_size_MHz": 2.36, "highest_NQR_line_MHz": 1.18}, "Ga2": {"Vzz_1e21_V_per_m2": 6.88, "asymmetry": 0.0, "Vzz_axis": "along c (towards a neighbouring Ni)", "isotope": "69Ga", "quadrupole_coupling_size_MHz": 28.4, "highest_NQR_line_MHz": 14.2}}}, "ground_state": {"method": "r²SCAN", "program": "our DFT code", "energy_above_hull_meV_per_atom": 110, "magnetic_order": "none"}, "notes_on_the_results": {"notes": ["By Löwdin's projections, Ga1's p orbital along the axis of Vzz holds 0.73 electrons, and the two across it 0.76 each on average; Ga2's p orbital along the axis of Vzz holds 0.72 electrons, and the two across it 0.78 each on average. These counts move charge from anions to cations, so they compare only between sites with like neighbours, and to about 0.03 electron. In our tests an imbalance of under 0.2 electron followed the gradient poorly.", "At Sc, Ni and Ru, a coarser mesh of k-points may change the gradient by up to a quarter, or by 0.04 × 10²¹ V/m² where it is small."]}, "run_times": {"this_property": ["Our DFT code, r²SCAN single point with electric field gradients (8 atoms, 4,000 k-points): 26 s on 16 vCPUs (Intel Xeon).", "Our DFT code, r²SCAN single point with electric field gradients (8 atoms, 1,728 k-points): 53 s on 4 vCPUs (Intel Xeon).", "Our DFT code, r²SCAN single point (8 atoms, 864 k-points): 38 s on 4 vCPUs (Intel Xeon).", "Together these used 13 vCPU-minutes."]}}